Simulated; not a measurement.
{"formula": "Sr4CrMoO8", "space_group": "C2/m", "property": "orbital make-up of the electronic states", "method": {"name": "r²SCAN+U (U = 1 eV on Cr and 2.7 eV on Mo), with Löwdin's projections of the states", "program": "our DFT code", "known_error": "In our tests on eleven compounds of Cr to Ni, VASP's U, which acts on other orbitals than our DFT code's, gave the d states 1 to 9 points more of the valence edge, in one made the lowest empty state another band's, and moved the d states' centre up by up to 0.4 eV and the anion's p down by up to 0.6 in the five where those were compared, while another choice of orbitals often changes a share by 10 to 60% of itself."}, "notes": ["Our DFT code projects the states on free atoms' orbitals, made orthogonal by Löwdin's method, and our own script averages over energy, so counts and shares are approximate.", "A shell's centre is the mean energy of the middle 80% of its filled states, over all its element's atoms, and its marks are the means around their 10% and 90% points. Its count includes its share of the bonds, so a formally empty shell has one too.", "What a shell has below the lowest energy that is counted, as in the 2s bands of N, O and F, is left out, so its count can be short.", "Energies are from the valence-band top, and states are counted down to −12 eV. A shell may have gaps between its marks, so its centre is a mean and needn't be a level. Weight in a distant band can pull a mark far out, and the centre too.", "The U lowers the filled states of the shell that it acts on and raises the empty ones, so these figures depend on its size.", "The shares of the highest filled and the lowest empty state are means over any states that are degenerate with them. Those within 0.3 eV can differ, since a flatter band nearby can outweigh that state.", "The rest of the states lies in shells that aren't named, such as most elements' outer s, or in no orbital, as between the atoms. Most metals' empty p shells aren't projected on, so their neighbours' counts and shares take in part of that weight.", "The empty d shell of Sr is projected on for the shares, and not for the counts.", "The d shell of Sr is wide enough to take in part of the neighbours' states, so its weight in the filled states can be too high.", "The remaining notes are on the crystal's structure and ground state.", "The gap in r²SCAN+U may be too narrow, but a U on Mo or W can also open a gap in a crystal that is really a metal.", "r²SCAN+U can choose the wrong magnetic order, or give one to a crystal that really has none."], "caution": "The crystal's structure or ground state is in some doubt; see the notes after the results.", "values": {"filled_shells": {"Cr 3d": {"electrons_per_atom": 4.1, "centre_eV": -2.75, "lower_mark_eV": -5.6, "upper_mark_eV": -0.6}, "Mo 4d": {"electrons_per_atom": 3.6, "centre_eV": -5.03, "lower_mark_eV": -6.7, "upper_mark_eV": -0.7}, "O 2p": {"electrons_per_atom": 5.1, "centre_eV": -3.32, "lower_mark_eV": -5.8, "upper_mark_eV": -1.6}}, "shares_within_0.3_eV_of_the_valence_band_top_percent": {"O 2p": 48, "Mo 4d": 42, "Sr 4d": 5, "Cr 3d": 2, "the rest": 3}, "shares_within_0.3_eV_of_the_conduction_band_bottom_percent": {"Mo 4d": 59, "O 2p": 27, "Cr 3d": 5, "Sr 4d": 5, "the rest": 4}, "shares_of_the_highest_filled_state_percent": {"O 2p": 52, "Mo 4d": 41, "Sr 4d": 3, "Cr 3d": 2, "the rest": 2}, "shares_of_the_lowest_empty_state_percent": {"Mo 4d": 62, "O 2p": 26, "Sr 4d": 8, "the rest": 3}}, "structure": {"cell": {"a": 5.483, "b": 12.734, "c": 5.48, "beta": 91.37}, "sites": [["Sr", "4g", 0, 0.3512, 0], ["Sr", "4h", 0, 0.1462, 0.5], ["Cr", "2a", 0, 0, 0], ["Mo", "2d", 0, 0.5, 0.5], ["O", "4g", 0, 0.1596, 0], ["O", "4h", 0, 0.3394, 0.5], ["O", "4i", 0.247, 0, 0.7503], ["O", "4i", 0.255, 0, 0.2534]], "relaxed_in": "r²SCAN+U (U = 1 eV on Cr and 2.7 eV on Mo)", "starting_structure": "a guess, made by putting other elements into another crystal's structure, and relaxing or resizing it with learned potentials"}, "ground_state": {"method": "r²SCAN+U", "program": "our DFT code", "energy_above_hull_meV_per_atom": 0, "magnetic_order": "antiferromagnetic"}, "notes_on_the_results": {"notes": ["The remaining notes are on the crystal's structure and ground state.", "The electrons with a U may settle in several states, and this is the lowest that a search found in this cell."]}, "run_times": {"this_property": ["Our DFT code, r²SCAN+U single point with density of states, 2 runs (28 atoms, 4×4×4 k-mesh, 576-point k-mesh for the density of states, spin-polarised): 2.4 to 2.7 min each on 16 vCPUs (AMD EPYC).", "Of these, the runs added for the analysis of the shells (methods run: r²SCAN+U) used 38 vCPU-minutes.", "Of these, the runs added for the analysis of the band edges (methods run: r²SCAN+U) used 43 vCPU-minutes.", "A calculation may also rest on runs that weren't added for it."]}}